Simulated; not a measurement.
{"formula": "LaCu6Ga4", "space_group": "P-6m2", "property": "optical response and colour of a metal", "method": {"name": "r²SCAN", "program": "dft", "known_error": "In our tests on 21 metals, its reflectance near 633 nm missed the measured one by 4 percentage points in the median, but by 19 to 28 in copper, TiN and AuAl₂, and in an earlier test by 38 in VN."}, "notes": ["The spectrum is that of independent particles, without local fields or spin–orbit coupling. The free electrons' damping isn't calculated, but taken as 0.1 eV. The transitions between bands are smeared by 0.1 eV, and their lifetimes, which would smooth peaks and dips, are left out.", "A reflectance is a flat surface's at normal incidence, and the colour is that of its mirror reflection in daylight. They and ε are means over polarisations. The film is free-standing and has that mean ε, and the sunlight is AM1.5G. The sphere is far smaller than the wavelength, and a value for a range is a mean over photon energy.", "r²SCAN puts the filled d bands of Cu too high, so any transitions from them begin too low, in a true metal by some tenths of an eV. r²SCAN misplaces the f levels of La, so the transitions from or to them are unreliable.", "The lowest plasmon is taken as the first energy at which ε₁ rises through zero with an ε₂ under 2, or under 5 if that zero is sharp. The strongest peak of energy loss can lie far higher. Over 8 eV ε₁ often grazes zero, so the plasmon can be many eV wide, and another zero could have counted. Its energy hasn't been tested against measurement."], "values": {"unscreened_plasma_energy_of_free_electrons_eV": 5.15, "least_unscreened_plasma_energy_over_polarisations_eV": 4.72, "polarisation_of_plasmon_and_onset": "along c", "lowest_plasmon_eV": 14.03, "interband_onset_eV": null, "reflectance_percent": {"450 nm": 49, "550 nm": 62, "633 nm": 68, "650 nm": 69}, "permittivity_at_633_nm": {"ε1": -11, "ε2": 15}, "interband_ε2": {"0.5 eV": 113, "0.75 eV": 56, "1 eV": 40, "1.25 eV": 33, "1.5 eV": 27, "2 eV": 14, "3 eV": 11, "5 eV": 8.0}, "plasmonic_quality_−ε1/ε2_at_633_nm": 0.74, "colour_CIELAB": {"L*": 83, "a*": 1, "b*": 11, "C*": 11}, "sunlight_absorbed_by_an_opaque_piece_percent": 32, "daylight_through_a_10_nm_film_percent": 30, "width_of_hyperbolic_range_eV": 0.0, "absorption_of_a_small_sphere_in_water_um2_per_um3": {"400 to 700 nm": 20, "700 to 1350 nm": 3.7}, "mean_interband_ε2_from_800_to_2500_nm": 48}, "structure": {"cell": {"a": 6.893, "c": 4.079}, "sites": [["La", "1a", 0, 0, 0], ["Cu", "3j", 0.5405, 0.4595, 0], ["Cu", "3k", 0.2112, 0.7888, 0.5], ["Ga", "1c", "1/3", "2/3", 0], ["Ga", "3k", 0.8005, 0.1995, 0.5]], "relaxed_in": "r²SCAN", "starting_structure": "a calculated one from the Alexandria database"}, "ground_state": {"method": "r²SCAN", "program": "dft", "energy_above_hull_meV_per_atom": 73, "magnetic_order": "none"}, "notes_on_the_results": {"notes": ["The free electrons' plasma energy is 5.15 eV (4.7 across c and 5.9 along c). The plasmon is given for light polarised along c, where the crystal conducts best. That polarisation's ε₁ first rises through zero at 2.66 eV, but with an ε₂ of 8.7 that is too damped to count as a plasmon. The lowest zero that is sharp, or has little loss, is the plasmon at 14.03 eV.", "For light polarised along c, the ε₂ of the transitions between bands is already over 1 at 0.3 eV, the lowest energy that is looked at, so no onset is given. A clear window, in which it stays under 1 just above the plasmon, is looked for only where the plasmon lies under 5 eV.", "At 633 nm, depending on the polarisation, it reflects 66% across c and 71% along c, a contrast of 5 points.", "The absorption of a small sphere of it in water has no strong, clear peak between 0.5 and 5 eV, but rises to 66 μm² per μm³ by 5 eV. The sphere's plasmon needs ε₁ near −3.5 and a small ε₂.", "From 2.67 eV to 3.25 eV, ε₁ is negative for one polarisation and positive for another. But to count as hyperbolic it has to be larger in size than ε₂ in both, and no such range is 0.05 eV wide. Within that stretch it comes nearest at 2.88 eV, where ε is −4.7 + 11i across c and 2.7 + 11i along c."]}, "run_times": {"this_property": ["r²SCAN single point with independent-particle optics (11 atoms, 539 k-points, 155 bands, k·p interpolation between the k-points): 65 s on 4 vCPUs (AMD EPYC)."]}}